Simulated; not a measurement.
{"formula": "VMoO5", "space_group": "P4/n", "property": "relaxed structure and ground state", "method": {"name": "r²SCANh", "program": "dft", "in_general": "The crystal is relaxed with density functional theory in a plane-wave PAW code, using r²SCANh, a hybrid of r²SCAN with a tenth of exact exchange, with spin. DFT starts from a learned potential's guess (PET-MAD or PET-OMat) where that lies near the starting structure, and from the starting structure too where the guess goes far. A few collinear magnetic orders are tried wherever a moment survives, and the relaxation keeps the starting symmetry unless such an order lowers it. All this is at 0 K, for perfectly ordered crystals, without zero-point energy, spin–orbit coupling, a Hubbard U or long-range dispersion forces. Here r²SCAN relaxes each crystal first and searches its magnetic orders. r²SCANh then relaxes it again on a coarser k-mesh, and its energy is corrected to the usual mesh by the change that r²SCAN shows between the two. That leaves an error of about 2 meV per atom in an insulator, and up to 20 in a metal. Where both functionals give a crystal no moments and a gap of over 0.15 eV, and r²SCAN shows that the coarser mesh displaces its structure, that is corrected in the same way."}, "structure": {"origin_choice": 2, "cell": {"a": 6.583, "c": 4.335}, "sites": [["V", "2c", 0.25, 0.25, 0.3399], ["Mo", "2a", 0.25, 0.75, 0], ["O", "2c", 0.25, 0.25, 0.7056], ["O", "8g", 0.0357, 0.7104, 0.7666]], "relaxed_in": "r²SCANh", "starting_structure": "a measured one from the Crystallography Open Database", "before_relaxation": {"space_group": "P4/n", "origin_choice": 2, "cell": {"a": 6.608, "c": 4.265}, "sites": [["V", "2c", 0.25, 0.25, 0.3395], ["Mo", "2a", 0.25, 0.75, 0], ["O", "2c", 0.25, 0.25, 0.7327], ["O", "8g", 0.0377, 0.7034, 0.7597]]}}, "values": {"volume_Å3_per_atom": 13.42, "density_g_per_cm3": 4.01, "band_gap_eV": 2.59, "least_direct_gap_eV": 2.59, "magnetic_order": "antiferromagnetic", "net_spin_moment_μB_per_formula_unit": 0.0, "largest_atomic_spin_moment_μB": 0.66}, "measured": ["Measured at an unlisted temperature: a = 6.608 Å and c = 4.265 Å (Acta Chemica Scandinavica 20, 722, 1966; COD 1535988). The relaxed volume is 0.9% larger. In the measured cell, the relaxed fractional coordinates put every atom within 0.12 Å of its measured place."], "notes_on_the_results": {"notes": ["Relaxed VMoO₅: space group P4/n, 14 atoms in the primitive cell, 13.42 Å³ per atom, 4.01 g/cm³", "Neighbours: V has 5 O (1 at 1.59 and 4 at 1.95 Å) [VO₅ square pyramid]. Mo has 4 O at 1.76 Å [MoO₄ tetrahedron]. O1 has 1 V at 1.59 Å. O2 has 1 Mo at 1.76 Å and 1 V at 1.95 Å (Mo–O–V 153°). The shortest V–Mo distance is 3.61 Å.", "The strongest bonds, judged by their lengths, form layers, and the shortest contact between those is V–O at 2.75 Å.", "DFT ends in this structure both from the starting structure and from a learned potential's guess. Those two relaxations were in r²SCAN, from whose result r²SCANh went on.", "Formation energy: −2.334 eV per atom, from bcc V (space group Im-3m), bcc Mo (space group Im-3m) and O₂ molecules.", "Magnetism: antiferromagnetic, with no net moment. Spins are opposed in all of the V–V pairs at 4.33 Å and in none at 4.86 Å. The spins form (001) layers 1.4 to 2.9 Å apart, two up and two down. The moments within atomic spheres, whose radii are about 0.4 of each atom's shortest bond and so grow with it, are V ±0.66, O1 ±0.11 μB. r²SCAN searched the magnetic orders from nine collinear starts, and its best with opposed spins was then relaxed in r²SCANh, as were parallel spins. In r²SCANh it lies 14.9 meV per V below them. In r²SCAN itself, the best order with opposed spins lies 28 meV per V below parallel spins.", "r²SCAN had relaxed the crystal to 13.45 Å³ per atom.", "Band gap (r²SCANh): 2.59 eV, direct. That is in the zone of the magnetic cell, which is twice as large as the crystal's primitive cell and folds its bands. On this structure r²SCAN's gap is 1.36 eV, and direct."]}, "run_times": {"this_calculation": ["r²SCAN single point, 11 runs: from 6 s (14 atoms, 48 k-points, spin-polarised) to 24 s (28 atoms, 36 k-points, spin-polarised, light settings) on 4 vCPUs, summing to 2.7 min.", "r²SCAN single point, 7 runs (spin-polarised): from 9 s to 15 s (both of those: 28 atoms, 32 k-points, light settings) on 16 vCPUs, summing to 78 s.", "r²SCAN relaxation, 7 runs: from 7 s (14 atoms, 192 k-points, 2 steps) to 27 s (14 atoms, 128 k-points, 12 steps) on 16 vCPUs (AMD EPYC), summing to 1.7 min.", "r²SCANh single point, 3 runs (spin-polarised): from 28 s (14 atoms, 32 k-points) to 57 s (28 atoms, 32 k-points) on 16 vCPUs (AMD EPYC), summing to 2.4 min.", "PBEsol+U single point, 4 runs (spin-polarised): from 4 s (14 atoms, 16 k-points) to 21 s (28 atoms, 8 k-points) on 4 vCPUs, summing to 43 s.", "PBEsol+U search for the lowest filling of the orbitals, 2 runs (spin-polarised, light settings): 4 s (28 atoms, 8 k-points) and 7 s (14 atoms, 16 k-points) on 4 vCPUs (AMD EPYC).", "r²SCANh single point, 2 runs (spin-polarised): 2.2 min (14 atoms, 32 k-points) and 3.3 min (28 atoms, 16 k-points) on 16 vCPUs.", "r²SCANh relaxation, 2 runs (spin-polarised, 6 steps): 70 s (14 atoms, 32 k-points) and 2.7 min (28 atoms, 16 k-points) on 16 vCPUs (AMD EPYC).", "r²SCAN single point with band energies, 3 runs (28 atoms, 96 k-points, spin-polarised): from 11 s (bands at 6 k-points) to 22 s (bands at 13 k-points) on 16 vCPUs (AMD EPYC), summing to 53 s.", "Together these used 4.4 vCPU-hours."]}}